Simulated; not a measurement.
{"formula": "Cs3Mo2Cl9", "space_group": "P6_3/mmc", "property": "refractive index and optical absorption", "method": {"name": "r²SCAN+U+rVV10 by independent particles, moved to HSE06's gap, without excitons, local fields, phonons or spin–orbit coupling", "program": "dft", "known_error": "We have no test on magnets, and in our tests on 54 other crystals with direct gaps over 1.2 eV, it missed the refractive index measured below the gap by 3% on average."}, "notes": ["In a magnet one shift for all transitions is crude, and those within an ion's own shell, which colour many such crystals, are missing. Its magnetic order, with its orbitals, has less symmetry than the given structure, and so adds to any difference between polarisations. Domains, or warmth, would average that part out.", "The onsets share the error of HSE06's gap. In our one test on a magnet of a 4d or 5d metal HSE06's gap was about 2 eV wider than the measured one, and in 44 magnetic insulators of 3d metals it missed by 0.7 eV on average.", "The remaining notes are on the crystal's structure and ground state.", "r²SCAN+U+rVV10 can choose the wrong magnetic order, or give one to a crystal that really has none."], "caution": "Some of these results are doubtful; see the notes after them.", "structure": {"cell": {"a": 7.224, "c": 18.09}, "sites": [["Cs", "2b", 0, 0, 0.25], ["Cs", "4f", "1/3", "2/3", 0.0744], ["Mo", "4f", "1/3", "2/3", 0.662], ["Cl", "6h", 0.5073, 0.0146, 0.25], ["Cl", "12k", 0.1724, 0.3448, 0.5891]], "relaxed_in": "r²SCAN+U+rVV10 (U = 2.7 eV on Mo)", "starting_structure": "a measured one from the Crystallography Open Database"}, "values": {"refractive_index_at_long_wavelengths": 1.86, "electronic_permittivity": 3.44, "refractive_index_at_589_nm": 1.9, "refractive_index_at_589_nm_by_polarisation": {"across c": 1.89, "along c": 1.92}, "birefringence_at_long_wavelengths": 0.027, "birefringence_at_589_nm": 0.034, "abbe_number": 26, "onset_of_direct_absorption_at_1_per_μm_eV": 3.87, "onset_above_band_gap_eV": 0.29, "onset_of_direct_absorption_at_10_per_μm_eV": 4.41, "direct_absorption_at_589_nm_per_μm": 0, "efficiency_of_an_ideal_solar_cell_0.5_μm_thick_by_direct_absorption_percent": 0.2}, "ground_state": {"method": "r²SCAN+U+rVV10", "program": "dft", "energy_above_hull_meV_per_atom": 0, "magnetic_order": "antiferromagnetic"}, "notes_on_the_results": {"notes": ["Every transition is moved up by 0.04 eV, which makes the least direct gap 3.67 eV, as in HSE06. The band gap in HSE06 is 3.59 eV, and without phonons nothing is absorbed between the two.", "The transition across r²SCAN+U+rVV10's least direct gap is forbidden or nearly so: its Kane energy 2|p|²/m is under 0.01 eV. The first transition at that point whose mean Kane energy is 1 eV or more lies 1.45 eV higher.", "Some polarisation reaches 1 per μm at 3.86 eV, and at 3.97 eV all of them do, a spread of 0.11 eV. By axis, it is first reached at 3.91 eV across c and 3.86 eV along c.", "Up to 11 eV, the mean ε₂, smoothed, has 5 peaks, of which the lowest in energy and the most prominent are 0.79 at 4.4 eV, 4.0 at 5.9 eV, 3.0 at 7.3 eV and 3.1 at 9.0 eV.", "The order of its spins splits polarisations that the given structure makes alike, so the spread of the onsets is unsure, and the birefringence may owe something to that order.", "The remaining notes are on the crystal's structure and ground state.", "The gap in r²SCAN+U+rVV10 may be too narrow, but a U on Mo or W can also open a gap in a crystal that is really a metal.", "A U works against bonds between atoms of Mo or W, and favours moments in their place: in our tests with r²SCAN, it removed the pairs of MoO₂'s measured structure, and took the real La₂Mo₂O₇ from 9 to 67 meV per atom above the hull. Here such atoms have moments and lie near enough to bond, so those moments, the structure and any gap may be false, and the crystal may seem more stable than it is."]}, "run_times": {"this_property": ["HSE06 single point with band energies (56 atoms, 4 k-points, bands at 3 k-points, spin-polarised): 1.7 min on 32 vCPUs (AMD EPYC).", "PBEsol+U single point (56 atoms, 2 k-points, spin-polarised): 26 s on 4 vCPUs (AMD EPYC).", "HSE06 single point (56 atoms, 4 k-points, spin-polarised): 11 min on 32 vCPUs (AMD EPYC).", "r²SCAN+U+rVV10 single point with independent-particle optics (56 atoms, 30 k-points, 326 empty bands, spin-polarised): 68 min on 32 vCPUs (AMD EPYC).", "r²SCAN+U+rVV10 single point with independent-particle optics (56 atoms, 30 k-points, 1 k-point for the optics, 178 empty bands, spin-polarised): 4.0 min on 16 vCPUs (AMD EPYC).", "Together these used 44 vCPU-hours."]}}